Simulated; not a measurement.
{"formula": "Pb4SnSe5", "space_group": "R-3m", "property": "band gap", "method": {"name": "HSE06, without phonons or spin–orbit coupling, but for the values that name the coupling", "program": "dft", "known_error": "In our tests on 56 compounds of Tl, Pb or Bi, HSE06 without spin–orbit coupling missed the measured gap by 0.5 eV on average, and was usually too wide."}, "notes": ["The change that spin–orbit coupling makes to the gap is from HSE06 made self-consistent with it.", "In our tests on 16 gaps under 4 eV, HSE06 with the coupling was 0.2 eV narrower than measured on average, and it can be 1 eV narrower in an ionic crystal.", "Coordinates of k are in the reciprocal axes of the conventional cell.", "The remaining notes are on the crystal's structure and ground state.", "The ground state's two gaps alone don't show whether spin–orbit coupling has inverted the bands."], "caution": "Some of these results are doubtful; see the notes after them.", "values": {"band_gap_eV": 0.47, "gap_type": "direct", "valence_top_at": "zone-boundary point k = (0.5, 0, 0.5)", "conduction_bottom_at": "zone-boundary point k = (0.5, 0, 0.5)", "least_direct_gap_eV": 0.47, "band_gap_with_spin_orbit_eV": 0.0}, "structure": {"cell": {"a": 4.319, "c": 52.948}, "sites": [["Pb", "6c", 0, 0, 0.2004], ["Pb", "6c", 0, 0, 0.399], ["Sn", "3a", 0, 0, 0], ["Se", "3b", 0, 0, 0.5], ["Se", "6c", 0, 0, 0.0993], ["Se", "6c", 0, 0, 0.3016]], "relaxed_in": "r²SCAN+rVV10", "starting_structure": "a calculated one from the Materials Project"}, "ground_state": {"method": "r²SCAN+rVV10", "program": "dft", "energy_above_hull_meV_per_atom": 10, "band_gap_eV": 0.31, "band_gap_with_spin_orbit_eV": 0.08, "magnetic_order": "none"}, "notes_on_the_results": {"notes": ["The conduction bands are as low at the zone-boundary point k = (0, 0, 1.5), to within 0.01 eV.", "With the coupling, any gap is under 0.05 eV."]}, "run_times": {"this_property": ["HSE06 single point with band energies, 2 runs (10 atoms, bands at 5 k-points): 23 s (49 k-points) and 31 s (64 k-points) on 16 vCPUs (AMD EPYC).", "HSE06+SOC single point with band energies (10 atoms, 49 k-points, bands at 2 k-points): 3.3 min on 32 vCPUs (AMD EPYC).", "Together these used 2.0 vCPU-hours."]}}